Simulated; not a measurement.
{"formula": "Nb12AuSn3", "space_group": "Pmmm", "property": "Bader charges", "method": {"name": "r²SCAN, with Bader's analysis of the density", "program": "our DFT code", "known_error": "In our tests on over 100 crystals, our DFT code's and VASP's mean charges of an element differed by 0.01 e in the median, and by about 0.3 e at most, in perchlorates, where our DFT code's match a calculation with all the electrons."}, "notes": ["Sites are numbered by element in the order of the structure's list, and are given only where an element's atoms differ by 0.05 e or more.", "A Bader charge is not an oxidation state: in a salt it's usually smaller, and in an alloy it also counts how the atoms share the space.", "Our own script averages the atoms' charges, and gives any maximum of the density on a bond between two like atoms of a non-metal or metalloid to those atoms.", "Electrons between the atoms, as in an electride, count as an atom's unless the density has a maximum there.", "The values leave out spin–orbit coupling."], "caution": "The crystal's structure or ground state is in some doubt; see the notes after the results.", "structure": {"cell": {"a": 5.264, "b": 5.293, "c": 10.573}, "sites": [["Nb", "2m", 0, 0.2554, 0], ["Nb", "2n", 0, 0.2445, 0.5], ["Nb", "2s", 0.5, 0, 0.1186], ["Nb", "2s", 0.5, 0, 0.3708], ["Nb", "4x", 0.2491, 0.5, 0.2469], ["Au", "1f", 0.5, 0.5, 0], ["Sn", "1h", 0.5, 0.5, 0.5], ["Sn", "2q", 0, 0, 0.2503]], "relaxed_in": "r²SCAN", "starting_structure": "a calculated one from the Alexandria database"}, "values": {"mean_charges_e": {"Nb": 0.39, "Au": -1.74, "Sn": -0.98}, "charges_of_unlike_sites_e": {"Nb1": 0.46, "Nb2": 0.34, "Nb3": 0.41, "Nb4": 0.34, "Nb5": 0.39}, "mean_basin_volumes_Å3": {"Nb": 17.1, "Au": 22.9, "Sn": 22.2}}, "ground_state": {"method": "r²SCAN", "program": "our DFT code", "energy_above_hull_meV_per_atom": 12, "magnetic_order": "ferromagnetic", "kind_of_order_is_decided_in_this_method": false}, "notes_on_the_results": {"notes": ["The remaining notes are on the crystal's structure and ground state.", "The magnetic order is undecided, since the lowest states are too close to rank with confidence. DFT often gives a metal weak moments that the real one lacks, so this one's may not be real."]}, "run_times": {"this_property": ["Our DFT code, r²SCAN single point with Bader charges (16 atoms, 294 k-points, spin-polarised): 45 s on 16 vCPUs (AMD EPYC)."]}}